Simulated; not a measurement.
{"formula": "TlIn5S8", "space_group": "Cm", "property": "Bader charges", "method": {"name": "r²SCAN, with Bader's analysis of the density", "program": "our DFT code", "known_error": "In our tests on over 100 crystals, our DFT code's and VASP's mean charges of an element differed by 0.01 e in the median, and by about 0.3 e at most, in perchlorates, where our DFT code's match a calculation with all the electrons."}, "notes": ["Sites are numbered by element in the order of the structure's list, and are given only where an element's atoms differ by 0.05 e or more.", "A Bader charge is not an oxidation state: in a salt it's usually smaller, and in an alloy it also counts how the atoms share the space.", "Our own script averages the atoms' charges, and gives any maximum of the density on a bond between two like atoms of a non-metal or metalloid to those atoms.", "The values leave out spin–orbit coupling.", "The remaining notes are on the crystal's structure and ground state.", "The gap in r²SCAN is typically 20 to 30% too narrow, by our tests."], "structure": {"cell": {"a": 19.226, "b": 3.874, "c": 9.299, "beta": 103.26}, "sites": [["Tl", "2a", 0, 0, 0], ["In", "2a", 0.1143, 0, 0.4263], ["In", "2a", 0.1835, 0, 0.8516], ["In", "2a", 0.4685, 0, 0.5159], ["In", "2a", 0.7571, 0, 0.18], ["In", "2a", 0.8256, 0, 0.6112], ["S", "2a", 0.0545, 0, 0.6422], ["S", "2a", 0.2304, 0, 0.3619], ["S", "2a", 0.3023, 0, 0.0408], ["S", "2a", 0.401, 0, 0.734], ["S", "2a", 0.5386, 0, 0.3016], ["S", "2a", 0.6337, 0, 0.9907], ["S", "2a", 0.7079, 0, 0.6702], ["S", "2a", 0.8834, 0, 0.3932]], "relaxed_in": "r²SCAN", "starting_structure": "a calculated one from the Materials Project"}, "values": {"mean_charges_e": {"Tl": 0.7, "In": 1.42, "S": -0.97}, "charges_of_unlike_sites_e": {"In1": 1.38, "In2": 1.43, "In3": 1.45, "In4": 1.44, "In5": 1.39, "S1": -0.98, "S2": -0.98, "S3": -0.93, "S4": -0.98, "S5": -0.98, "S6": -1.0, "S7": -0.98, "S8": -0.96}, "mean_basin_volumes_Å3": {"Tl": 32.6, "In": 15.9, "S": 28.1}}, "ground_state": {"method": "r²SCAN", "program": "our DFT code", "energy_above_hull_meV_per_atom": 6, "magnetic_order": "none"}, "run_times": {"this_property": ["Our DFT code, r²SCAN single point with Bader charges (14 atoms, 144 k-points): 21 s on 16 vCPUs (Intel Xeon)."]}}